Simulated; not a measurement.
{"formula": "C8H15NO6", "space_group": "P2_1", "property": "relaxed structure and formation energy", "method": {"name": "r²SCAN+rVV10", "program": "dft", "known_error": "On molecular and organic crystals with hydrogen in our tests, none with a Hubbard U, it put 14 formation energies 0.1 eV per atom below their measured enthalpies, and made volumes 5% too small, on average. Its competing phases and elements may have used any of our builds. Put on one zero, their energies agreed within 0.13 meV per atom in nine of ten, but about one magnetic run in fifty ended in another state."}, "notes": ["The hull is built from a list of measured and predicted phases of these elements, in the same method. Most of those were relaxed by a learned potential and then loosely by DFT, which in a few left the potential's cell as it was.", "The formation energy leaves out zero-point energy, which matters with so much hydrogen, and in our tests those of compounds rich in N–H bonds lay 0.06 to 0.19 eV per atom below their measured enthalpies.", "The cohesive energy is relative to free atoms, and not to free molecules.", "An organic compound can lie far above the hull and still keep, since its bonds change only over high barriers.", "The groups are judged by their atoms' distances, and leave out bonds to metals.", "A label such as C1 counts that element's sites, in the structure's order.", "The formation energy is relative to graphite, H₂ molecules, O₂ molecules and N₂ molecules.", "Our list of phases has no other structure of this formula, so none was compared.", "In a crystal of molecules, the gap in r²SCAN+rVV10 was typically 35 to 45% narrower than by G₀W₀ in our tests."], "structure": {"cell": {"a": 4.479, "b": 15.596, "c": 6.83, "beta": 100.82}, "sites": [["C", "2a", -0.0181, 0, 0.0261], ["C", "2a", 0.0129, 0.1318, 0.3226], ["C", "2a", 0.0704, 0.2755, 0.4724], ["C", "2a", 0.0827, 0.9735, 0.2433], ["C", "2a", 0.1335, 0.6413, 0.8979], ["C", "2a", 0.1446, 0.4278, 0.1122], ["C", "2a", 0.2144, 0.0524, 0.3625], ["C", "2a", 0.4986, 0.7206, 0.1124], ["H", "2a", 0.0176, 0.8745, 0.907], ["H", "2a", 0.0262, 0.4834, 0.3479], ["H", "2a", 0.0361, 0.1646, 0.0168], ["H", "2a", 0.1187, 0.4504, 0.7021], ["H", "2a", 0.1692, 0.6263, 0.5914], ["H", "2a", 0.1771, 0.0284, 0.9723], ["H", "2a", 0.2342, 0.3277, 0.5122], ["H", "2a", 0.2674, 0.8656, 0.3543], ["H", "2a", 0.32, 0.7419, 0.1902], ["H", "2a", 0.3593, 0.4055, 0.0758], ["H", "2a", 0.3435, 0.2733, 0.8934], ["H", "2a", 0.4033, 0.2144, 0.371], ["H", "2a", 0.4305, 0.0652, 0.3145], ["H", "2a", 0.4659, 0.0071, 0.6119], ["H", "2a", 0.3837, 0.1658, 0.8083], ["O", "2a", 0.1942, 0.7806, 0.4984], ["O", "2a", 0.2083, 0.4556, 0.3147], ["O", "2a", 0.2521, 0.5626, 0.9803], ["O", "2a", 0.2677, 0.0368, 0.5713], ["O", "2a", 0.3097, 0.9095, 0.2598], ["O", "2a", 0.3716, 0.6989, 0.9103], ["N", "2a", 0.1848, 0.2085, 0.391]], "relaxed_in": "r²SCAN+rVV10", "before_relaxation": {"source": "a measured one from the Crystallography Open Database", "space_group": "P2_1", "cell": {"a": 4.537, "b": 15.884, "c": 6.899, "beta": 100.18}, "sites": [["C", "2a", 0.0042, 0, 0.0424], ["C", "2a", 0.0322, 0.1308, 0.3337], ["C", "2a", 0.0855, 0.2728, 0.4786], ["C", "2a", 0.0992, 0.975, 0.2583], ["C", "2a", 0.1075, 0.6399, 0.8842], ["C", "2a", 0.1248, 0.4287, 0.092], ["C", "2a", 0.2326, 0.0524, 0.3738], ["C", "2a", 0.4591, 0.7202, 0.0975], ["H", "2a", 0.0188, 0.8813, 0.9225], ["H", "2a", 0.0392, 0.4824, 0.3199], ["H", "2a", 0.0455, 0.1612, 0.0398], ["H", "2a", 0.0778, 0.4542, 0.6877], ["H", "2a", 0.1338, 0.6254, 0.5892], ["H", "2a", 0.1789, 0.0251, 0.9928], ["H", "2a", 0.2111, 0.3205, 0.5118], ["H", "2a", 0.2765, 0.8715, 0.3441], ["H", "2a", 0.296, 0.7413, 0.1602], ["H", "2a", 0.3123, 0.4087, 0.0528], ["H", "2a", 0.3894, 0.2644, 0.9008], ["H", "2a", 0.3909, 0.2093, 0.3868], ["H", "2a", 0.4288, 0.0654, 0.3334], ["H", "2a", 0.4438, 0.0087, 0.612], ["H", "2a", 0.4497, 0.1709, 0.8304], ["O", "2a", 0.1723, 0.777, 0.488], ["O", "2a", 0.186, 0.4551, 0.2939], ["O", "2a", 0.2267, 0.5622, 0.9646], ["O", "2a", 0.2868, 0.0372, 0.5811], ["O", "2a", 0.324, 0.9114, 0.276], ["O", "2a", 0.3423, 0.697, 0.897], ["N", "2a", 0.2017, 0.2069, 0.3998]]}}, "values": {"formation_energy_eV_per_atom": -0.485, "energy_above_hull_meV_per_atom": 206, "cohesive_energy_eV_per_atom": 4.44, "band_gap_eV": 5.04, "gap_is_direct": false, "least_direct_gap_eV": 5.07, "density_g_per_cm3": 1.57, "volume_Å3_per_atom": 7.81, "magnetic_order": "none", "covalent_groups_of_non_metals_per_formula_unit": {"C8H15NO6": 1}, "dimensions_of_bonding": 0, "is_polar": true, "nearest_neighbours_Å": {"H–O": 0.98, "H–N": 1.02, "C–H": 1.09, "C–O": 1.24}, "neighbours": {"C1, C4 and C7": "1 H at 1.10 Å, 1 O at 1.41 to 1.43 Å and 2 C at 1.51 to 1.53 Å", "C2": "1 H at 1.09 Å, 1 N at 1.45 Å and 2 C at 1.53 Å", "C3": "1 H at 1.10 Å, 1 O at 1.24 Å and 1 N at 1.33 Å (O–C–N 125°)", "C5": "1 H at 1.10 Å, 2 O at 1.39 and 1.41 Å and 1 C at 1.53 Å", "C6": "2 H at 1.09 and 1.10 Å (109° apart), 1 O at 1.43 Å and 1 C at 1.51 Å (O–C–C 111°)", "C8": "3 H at 1.09 Å and 1 O at 1.43 Å", "H1, H3, H4, H5, H6, H7, H9, H10, H11, H13 and H15": "1 C at 1.09 to 1.10 Å", "H2, H8 and H14": "1 O at 0.98 to 0.99 Å, facing 1 O at 1.66 to 1.73 Å (O–H···O 173 to 178°)", "H12": "1 N at 1.02 Å, facing 1 O at 2.12 Å (N–H···O 139°)", "O1": "1 C at 1.24 Å", "O2, O4 and O5": "1 H at 0.98 to 0.99 Å and 1 C at 1.41 to 1.43 Å", "O3 and O6": "2 C at 1.39 to 1.43 Å (111 to 112° apart)", "N": "1 H at 1.02 Å and 2 C at 1.33 and 1.45 Å (C–N–C 124°)"}, "lowest_mixture_of_other_formulas": [{"formula": "H2O", "space_group": "R-3", "share_of_atoms": 0.5, "formation_energy_eV_per_atom": -1.067, "structure_is_from": "the Materials Project"}, {"formula": "C", "share_of_atoms": 0.267}, {"formula": "NH3·H2O", "space_group": "Pbca", "share_of_atoms": 0.233, "formation_energy_eV_per_atom": -0.675}], "energy_above_that_mixture_meV_per_atom": 206}, "measured": ["Measured at 100 K: a = 4.537 Å, b = 15.884 Å, c = 6.899 Å and β = 100.18° (Hu et al., Acta Crystallographica C, 2011; COD 2018031). The relaxed volume is 4.2% smaller. In the measured cell, the relaxed fractional coordinates put every atom but H within 0.19 Å of its measured place, and every H within 0.33 Å. A measured place of H is often rough, above all where it was found with X-rays, which hardly see H and put it too near the atom that it is bonded to."], "notes_on_the_results": {"notes": ["DFT reaches this structure both by itself and after a learned potential has taken the relaxation's first steps. No distortion of lower symmetry was looked for, except any that an order of spins or orbitals brings, so the crystal may be unstable against one.", "The strongest bonds, judged by their lengths, form separate C₈H₁₅O₆N groups, and the shortest contact between those is H–O at 1.66 Å. Between atoms other than H it is O–O at 2.65 Å.", "No moments survive from a start with parallel spins.", "The band gap is indirect, from a point near k = (0.22, 0, −0.19) to the zone-boundary point k = (0.5, 0, −0.5). The least direct gap lies at the zone-boundary point k = (0.5, 0, −0.5). Here k is in the reciprocal axes of the conventional cell."]}, "run_times": {"relaxation_and_ground_state": ["The learned potential PET-MAD, first guess at the structure, which DFT may not use (60 atoms): 23 s on 4 vCPUs (Intel Xeon).", "r²SCAN+rVV10 single point, 2 runs (60 atoms, 20 k-points, spin-polarised): 25 to 27 s each on 16 vCPUs (Intel Xeon).", "r²SCAN+rVV10 relaxation, 4 runs (60 atoms): from 17 s (18 k-points, 6 steps) to 78 s (100 k-points, 2 steps) on 16 vCPUs (Intel Xeon), summing to 3.8 min.", "r²SCAN+rVV10 single point with band energies, 3 runs (60 atoms, 20 k-points): from 31 s (bands at 15 k-points) to 58 s (bands at 68 k-points) on 16 vCPUs (Intel Xeon), summing to 2.0 min.", "Together these used 1.8 vCPU-hours."]}}